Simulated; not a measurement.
{"fragment": "SiF3", "formula": "SiF3", "face": "Mo₅Si₃(110)", "about": "Part of a network of reactions for the thermal atomic layer deposition of Mo5Si3 on itself. The slab was cut from the crystal at rev-vdW-DF2's lattice (a = 9.661, c = 4.905 Å), and is 6.8 Å thick, with its lowest 39% of atoms held and Si outermost. In rev-vdW-DF2 it had the lowest surface energy of 18 endings of 3 low-index faces that aren't polar, each in its smallest cell, at chemical potentials midway between those of the film's equilibria with its two neighbouring solids. In rev-vdW-DF2's tests of this slab with Cl, CO and an adatom, a finer k-mesh than the energies' moved an energy of adsorption by up to 0.01 eV (0.7%), a wider cell (where the site was the same) by 0.010 eV (0.5%), and more held layers by 0.11 eV (5.8%), where the percentages are of those energies' mean size.", "method": "Plane-wave PAW DFT. rev-vdW-DF2 made the structures and vibrations, from starts that learned potentials proposed, and r²SCAN+rVV10, optB88-vdW and RPBE are single points on those structures. optB88-vdW is close kin to rev-vdW-DF2, so their agreement shows little, and RPBE has no dispersion, so it binds large fragments too weakly. A star marks what is adsorbed. Each fragment is alone in its cell on a clean face, where a film that grows is crowded and rough. Energies are electronic, with no zero-point energy unless they say so. The slab is Mo30Si24, with its lowest 21 atoms held, in a cell of 1.01 nm² by 22.5 Å, with a dipole correction. Its k-mesh is 2×2 shifted for structures and 3×3 for energies, which are extrapolated from a Gaussian smearing of 0.2 eV. Each energy had a search for lower electronic states. rev-vdW-DF2's also tested for a magnet, and the other methods have spin only where it found one. Free molecules and solids were relaxed in rev-vdW-DF2 too, in cells and meshes of their own, and each method has one cutoff for them and the slab. Atoms count as bonded within 1.22 times the sum of their covalent radii plus 0.1 Å, and hollows of different stacking aren't told apart. Wavenumbers are with the slab held still, so by the reduced mass the stretch of a bond to one of its atoms is too low, by up to about half where that atom is much the lighter.", "search": "The learned potential PET-MAD relaxed 112 starts, which were made by docking it at random sites. It then tried 64 changes to the lowest. Another learned potential relaxed 144 more starts. DFT relaxed 4 of the proposed structures.", "known_errors": ["Against 9 binding energies of H, O and small molecules on Ru, Rh and Ir, derived from measurements, the mean absolute error was 0.33 eV (29% of the mean size) in rev-vdW-DF2, 0.49 (43%) in r²SCAN+rVV10, 0.33 (29%) in optB88-vdW and 0.29 (25%) in RPBE. In rev-vdW-DF2, all of them were too strong. RPBE's error is mostly that of NH₃ and two alkanes, which it binds too weakly or not at all. In rev-vdW-DF2, 7 differences between them of over 0.2 eV (0.61 on average) were 25% off, and 100% had the right sign. So rev-vdW-DF2 missed our pass mark (0.2 eV and 25%, with differences under 50% off and 85% right in sign). Trends between faces are barely tested. No measured case had a halogen, a precursor or a large ligand, or was on Mo or a compound.", "A random 75 early fragments were searched again, about three times as hard and from another seed. In rev-vdW-DF2 that found a state over 0.1 eV lower (3% of a mean formation energy) in 6 of them, by at most 0.8 eV. The larger ones among them had had about 50 to 65 starts on PET-MAD, where later ones have 112."], "first_starts_that_became_something_else_on_PET-MAD": {"SiF2* + F*": 3}, "formation_energy_eV": {"reaction": "3 HF(g) + SiH4(g) → SiF3* + 3.5 H2(g)", "rev-vdW-DF2": -4.69, "r²SCAN+rVV10": -5.01, "optB88-vdW": -4.87, "RPBE": -3.69, "range": "1.32 eV, 29% of their mean size (0.32 eV without RPBE)", "signs": "agree"}, "in_rev-vdW-DF2": {"bonded": "Si to 2 Mo; F to 1 Mo", "bonds_to_the_slab_Å": {"Si2–Mo(s)": [2.48, 3.11], "F3–Mo(s)": [2.43]}, "own_bonds_Å": {"F1–Si2": 1.61, "Si2–F3": 1.67, "Si2–F4": 1.61}, "bader_charge_e": -0.4, "bader_charges_e": {"F1": -0.86, "Si2": 2.18, "F3": -0.86, "F4": -0.86}, "work_function_eV": {"clean": 4.92, "with_it": 5.48}, "d_band_centre_of_the_bonded_atoms_when_clean_eV": -0.32, "largest_move_of_a_slab_atom_Å": 0.13, "wavenumbers_cm-1": "27 66 91 152 164 177 281 309 422 670 812 856", "poses_and_their_eV_above_it_on_the_structures_mesh": [["Si to 2 Mo; F to 1 Mo", 0.0], ["Si to 1 Si", 0.52]], "structure_Å": "F1 0.00 0.00 2.41; Si2 0.71 -1.10 1.48; F3 -0.43 -2.33 1.52; F4 1.86 -1.73 2.42; Mo(s) 1.21 -0.56 -0.89; Mo(s) -0.66 -2.58 -0.89"}, "run_times": ["a search for a fragment's poses with the learned potential PET-MAD (58 atoms): 426 s on 16 vCPUs (AMD EPYC).", "relaxations with a learned potential, and not DFT (58 atoms): 29 s on one shared H100.", "rev-vdW-DF2 relaxation of a slab, 5 runs (54 to 58 atoms): 20 to 160 s each on 16 vCPUs (AMD EPYC, Intel Xeon).", "rev-vdW-DF2 single point on a slab, with a search for lower electronic states, 3 runs (54 to 58 atoms): 14 to 200 s each on 16 vCPUs (AMD EPYC, Intel Xeon).", "r²SCAN+rVV10 single point on a slab, with a search for lower electronic states, 2 runs (54 to 58 atoms): 62 to 105 s each on 16 vCPUs (AMD EPYC, Intel Xeon).", "optB88-vdW single point on a slab, with a search for lower electronic states, 2 runs (54 to 58 atoms): 19 to 56 s each on 16 vCPUs (AMD EPYC, Intel Xeon).", "RPBE single point on a slab, with a search for lower electronic states, 2 runs (54 to 58 atoms): 16 to 23 s each on 16 vCPUs (AMD EPYC).", "rev-vdW-DF2 force constants of an adsorbate by finite differences in the DFT code (58 atoms): 504 s on 16 vCPUs (AMD EPYC)."]}